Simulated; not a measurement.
{"formula": "CdSbS2Cl", "space_group": "Pnma", "property": "point defect", "of": {"defect": "O on Cl's site"}, "method": {"name": "r²SCAN supercell at one k-point, searched from several starting structures in PBEsol, corrected for its size, and set against HSE06's band edges", "program": "VASP 6.6.1, with our DFT code for the band edges and the permittivity, and pydefect 0.10.1 for the correction", "known_error": "Twenty-four acceptors' levels were 0.26 eV from measured ones on average, and mostly too deep; formation energies were 0.5 eV off for Schottky and Frenkel pairs, nearly all in halides, and a like calculation of neutral oxygen vacancies was 0.8 eV off."}, "notes": ["Charges from +3 to −1 were calculated, in a supercell of 60 atoms whose images lie 9.7 Å apart. There, at one mean-value k-point, away from Γ, VASP relaxed 19 defect structures with PBEsol, and then, with r²SCAN, the best at each charge that the defect held. A relaxation stops, often at its first step in the second functional, once it is predicted to gain under 4 meV more in the first or 8 meV in the second, and that gain is counted. One that runs out of steps may have up to 50 meV left. The size correction (after Kumagai and Oba) uses a static permittivity of 14 to 63 by axis.", "Cl₂ and O₂ are taken as no richer than at 1000 K and 1 bar, and all else is at 0 K.", "The remaining notes are on the crystal's structure and ground state.", "The gap in r²SCAN is typically 20 to 30% too narrow, by our tests."], "caution": "Some of these results are doubtful; see the notes after them.", "values": {"host_band_gap_eV": 2.41, "stable_charges": [3, -1], "further_charges_may_be_stable": true, "transition_levels": [{"charges": "+3/-1", "above_valence_band_eV": 0.53, "below_conduction_band_eV": 1.88}], "formation_energy_with_fermi_level_at_valence_band_top_eV": {"+3": 0.38, "+2": 1.16, "-1": 2.48}, "formation_energy_with_fermi_level_in_mid_gap_eV": 1.28, "growth_for_these_energies": {"favours_the_defect": "most", "chemical_potentials_from_elements_at_0_K_eV": {"O": -1.92, "Cl": -1.33}, "in_equilibrium_with": ["solid CdS from the Materials Project", "solid Sb₂S₃ from the Materials Project", "solid Sb₆O₇(SO₄)₂ from the Materials Project", "solid Sb₂OS₂ from the Materials Project"]}}, "structure": {"cell": {"a": 9.689, "b": 3.923, "c": 12.589}, "sites": [["Cd", "4c", -0.0029, 0.25, 0.2321], ["Sb", "4c", 0.316, 0.25, 0.9654], ["S", "4c", 0.0516, 0.25, 0.6104], ["S", "4c", 0.2392, 0.25, 0.3324], ["Cl", "4c", 0.431, 0.25, 0.6084]], "relaxed_in": "r²SCAN", "starting_structure": "a measured one from the Crystallography Open Database"}, "ground_state": {"method": "r²SCAN", "program": "our DFT code", "energy_above_hull_meV_per_atom": 0, "magnetic_order": "none"}, "notes_on_the_results": {"notes": ["Aligned by the mean electrostatic potential, HSE06's valence-band top lies 0.32 eV below r²SCAN's, and its conduction-band bottom 0.15 eV above r²SCAN's, whose gap is 1.94 eV with the supercell's settings. These values leave out spin–orbit coupling, which narrows the ground state's gap by 0.06 eV. Unless it is said below, a deep level stays put while those edges move, so its depth changes by that edge's shift.", "The level (+3/−1) takes more than one electron at once (negative U), and there the charge +2 lies 0.25 eV higher, +1 lies 1.00 eV higher and 0 lies 0.04 eV higher with its hole self-trapped (and its self-interaction taken out).", "At a charge of −1, it has 1 Sb at 1.97 Å and 2 Cd at 2.27 to 2.32 Å, where Cl had 2 Cd at 2.60 Å, and lies 0.4 Å off the site, and one Sb atom has moved 1.3 Å towards the defect's site. At a charge of +3, it has 1 S at 1.59 Å and 2 Cd at 2.37 Å, where Cl had 2 Cd at 2.60 Å, and lies 0.6 Å off the site, and one S atom has moved 2.1 Å towards the defect's site, and two S have formed a bond of 2.07 Å.", "The following capture's numbers are only for information, and aren't settled, since one of its two states is never stable. At a charge of 0 the defect can capture an electron from the conduction-band bottom, which frees 1.92 eV. The atoms then move, by 5.3 amu^½ Å in mass-weighted distance, and give 0.56 eV to phonons, so the emission peaks at 1.35 eV. Of that relaxation, 0.18 eV is the correction for the cell's size, mostly for the ions' polarisation beyond it. The motion and its forces are only those within the cell. By the forces that set off that motion, the phonons' mean energy is 25 meV, and so the Huang–Rhys factor is 23. That makes the band 0.28 eV wide at half its height in the cold, and 0.42 eV at 300 K. The two states' parabolas cross 0.81 eV up, which is the classical barrier to capture without light. Any error in HSE06's gap passes into these energies. This capture is at the level (0/−1), 0.49 eV above the valence-band top and 1.92 eV below the conduction-band bottom. That isn't among the levels above, since the state at a charge of 0 misses being stable by 0.04 eV where it comes nearest. In that state the hole traps itself. 25% of its orbital is on one S, with 21% on one Sb and 25% in all on two more S, up to 5.3 Å away. The first S's 2 bonds to Sb, of 2.52 to 2.77 Å, change by between −0.03 and +0.11 Å, and its 2 bonds to Cd, of 2.72 to 2.91 Å, change by between −0.02 and +0.22 Å. The S moves 0.23 Å relative to those neighbours.", "With the Fermi level at the valence-band top, the formation energy is 2.44 eV at a charge of +1 and 2.00 eV at 0. By these runs those charges are never stable.", "Only the nearest neighbours are listed, so longer bonds may be left out. HSE06 often makes so wide a gap too narrow, by a few tenths of an eV or, in the widest, by over 2 eV, so levels may lie further from one edge or both than is given, and one just inside the true gap may be missed. The edges' error also passes into the formation energies of charged states, and of those with a shallow or localised carrier."]}, "run_times": {"this_property": ["Our DFT code, r²SCAN single point, 2 runs (20 atoms): 15 s (20 k-points) and 27 s (84 k-points) on 4 vCPUs (AMD EPYC).", "Our DFT code, HSE06 single point with band energies (20 atoms, 24 k-points, bands at 3 k-points): 2.1 min on 32 vCPUs (AMD EPYC).", "Our DFT code, r²SCAN single point with band energies (20 atoms, 48 k-points, bands at 4 k-points): 20 s on 4 vCPUs (AMD EPYC).", "Our DFT code, r²SCAN DFPT Γ-point phonons, permittivity and Born charges with their ground state (20 atoms, 40 k-points, further k-points of its own for the field's response): 2.2 min on 16 vCPUs (AMD EPYC).", "pydefect, finite-size charge corrections, 27 runs: 2 to 6 s each on 4 vCPUs (AMD EPYC), summing to 86 s.", "Its runs, timed or not, include those on the perfect crystal, and any on an element, but not those behind its hull of competing phases."]}}